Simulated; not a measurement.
{"formula": "Sc2Mn3Co", "space_group": "C2/m", "property": "electric field gradients and quadrupole couplings", "method": {"name": "r²SCAN", "program": "dft", "known_error": "In our tests on 74 crystals, none a known magnet or with a U, 83 quadrupole couplings lay typically 10% from the measured ones, but small ones can be far off, and in four salts with nearly degenerate d orbitals Fe's Mössbauer splittings were mostly 1.6 to 3 times too large."}, "notes": ["The gradients are for atoms at rest. Vzz is the tensor's principal value of largest size. A coupling is the size of eQVzz/h, for the isotope's tabulated quadrupole moment Q (Stone, IAEA, INDC(NDS)-0833, 2021). A site's number counts its element's sites in the structure's order.", "The gradients are those of the magnetic state, whose order, uneven filling of the orbitals or slight distortion can give a site a gradient or an asymmetry that the structure's symmetry forbids. Where it makes a site's atoms differ, the largest is given. An NQR line leaves out the hyperfine field of that order, which would split it.", "The remaining notes are on the crystal's structure and ground state.", "r²SCAN puts the magnetic metals Cr, Fe and Co too low in energy beside many of their compounds, so one that has been made can seem unstable, most of all where that element is among its competing phases.", "r²SCAN can give a metal moments that are too large, or that the real one lacks, and can choose the wrong order.", "r²SCAN's large moments on Mn made several metals' volumes over 5% too large in our tests."], "caution": "Some of these results are doubtful; see the notes after them.", "values": {"sites": {"Sc": {"Vzz_1e21_V_per_m2": -1.22, "asymmetry": 0.76, "Vzz_axis": "towards a neighbouring Sc", "isotope": "45Sc", "quadrupole_coupling_size_MHz": 6.51, "highest_NQR_line_MHz": 1.31}, "Mn1": {"Vzz_1e21_V_per_m2": -3.54, "asymmetry": 0.02, "isotope": "55Mn", "quadrupole_coupling_size_MHz": 28.3, "highest_NQR_line_MHz": 8.47}, "Mn2": {"Vzz_1e21_V_per_m2": -3.82, "asymmetry": 0.67, "isotope": "55Mn", "quadrupole_coupling_size_MHz": 30.4, "highest_NQR_line_MHz": 8.51}, "Co": {"Vzz_1e21_V_per_m2": -2.34, "asymmetry": 0.24, "isotope": "59Co", "quadrupole_coupling_size_MHz": 23.8, "highest_NQR_line_MHz": 5.07}}}, "structure": {"cell": {"a": 8.534, "b": 5.225, "c": 5.095, "beta": 125.23}, "sites": [["Sc", "4i", 0.3732, 0, 0.6214], ["Mn", "2a", 0, 0, 0], ["Mn", "4e", 0.25, 0.25, 0], ["Co", "2c", 0, 0, 0.5]], "relaxed_in": "r²SCAN", "starting_structure": "a calculated one from the Alexandria database"}, "ground_state": {"method": "r²SCAN", "program": "dft", "energy_above_hull_meV_per_atom": 26, "magnetic_order": "ferrimagnetic"}, "notes_on_the_results": {"notes": ["At Mn1, Mn2 and Co, a coarser mesh of k-points may change the gradient by up to a quarter, or by 0.04 × 10²¹ V/m² where it is small.", "The remaining notes are on the crystal's structure and ground state.", "The crystal's relaxation began in space group R-3m with 6 atoms in the primitive cell, and didn't keep that symmetry.", "A non-collinear magnetic order, of which none was calculated, is likely to be lower."]}, "run_times": {"this_property": ["r²SCAN single point with electric field gradients, 2 runs (6 atoms, spin-polarised): 85 s (2,025 k-points) and 91 s (16×16×16 k-mesh) on 16 vCPUs."]}}